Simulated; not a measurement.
{"formula": "La3CuSiSe7", "space_group": "P6_3", "property": "point defect", "of": {"defect": "Se vacancy", "site": ["Se", "6c", 0.1079, 0.5837, 0.7292]}, "method": {"name": "r²SCAN+rVV10 supercell at one k-point, searched from several starting structures in PBEsol, corrected for its size, and set against HSE06's band edges", "program": "VASP 6.6.1, with our DFT code for the band edges and the permittivity, and pydefect 0.10.1 for the correction", "known_error": "Seven anion vacancies' levels were 0.6 eV from measured ones on average; formation energies were 0.5 eV off for Schottky and Frenkel pairs, nearly all in halides, and a like calculation of neutral oxygen vacancies was 0.8 eV off."}, "notes": ["Only the nearest neighbours are listed, so longer bonds may be left out.", "The remaining notes are on the crystal's structure and ground state.", "r²SCAN+rVV10 puts Cu's and Ag's filled d levels too high, so such a compound's gap is typically 0.6 to 1.1 eV too narrow, and can close."], "caution": "Some of these results are doubtful; see the notes after them.", "structure": {"cell": {"a": 10.713, "c": 6.099}, "sites": [["La", "6c", 0.1281, 0.3565, 0], ["Cu", "2a", 0, 0, 0.4748], ["Si", "2b", "1/3", "2/3", 0.5874], ["Se", "2b", "1/3", "2/3", 0.2191], ["Se", "6c", 0.0899, 0.2516, 0.4855], ["Se", "6c", 0.1079, 0.5837, 0.7292]], "relaxed_in": "r²SCAN+rVV10", "starting_structure": "a calculated one from the Materials Project"}, "values": {"host_band_gap_eV": 2.27, "stable_charges": [2, 0], "further_charges_may_be_stable": true, "transition_levels": [{"charges": "+2/0", "above_valence_band_eV": 0.8, "below_conduction_band_eV": 1.48}], "formation_energy_with_fermi_level_at_valence_band_top_eV": {"+2": -0.04, "+1": 0.95, "0": 1.56}, "formation_energy_with_fermi_level_in_mid_gap_eV": 1.56, "growth_for_these_energies": {"favours_the_defect": "most", "chemical_potentials_from_elements_at_0_K_eV": {"Se": -1.05}, "in_equilibrium_with": ["elemental Si", "solid Cu₄Si from our own calculations", "solid La₂Se₃ (structure by analogy)"]}, "opposite_growth": {"chemical_potentials_from_elements_at_0_K_eV": {"Se": 0.0}, "in_equilibrium_with": ["elemental Se"], "adds_to_formation_energy_eV": 1.05}, "capture_of_a_carrier": {"charge_before": 2, "captures": "electron", "zero_phonon_line_eV": 1.28, "relaxation_energy_eV": 0.93, "mean_phonon_energy_meV": 8, "huang_rhys_factor": 122.4, "classical_barrier_to_nonradiative_capture_eV": 0.03, "emission_peak_if_radiative_eV": null, "emission_width_at_300_K_eV": null}}, "ground_state": {"method": "r²SCAN+rVV10", "program": "our DFT code", "energy_above_hull_meV_per_atom": 0, "magnetic_order": "none"}, "notes_on_the_results": {"notes": ["Charges from +2 to 0 were calculated, in a supercell of 48 atoms whose images lie 10.7 Å apart. There, at one mean-value k-point, away from Γ, VASP relaxed eight defect structures with PBEsol, and then, with r²SCAN+rVV10, the best at each charge that the defect held. A relaxation stops, often at its first step in the second functional, once it is predicted to gain under 4 meV more in the first or 8 meV in the second, and that gain is counted. One that runs out of steps may have up to 50 meV left. The size correction (after Kumagai and Oba) uses a static permittivity of 14.6 to 15.7 by axis. Of three sites it is on the one that is lowest at a charge of +2, by 0.51 and 0.65 eV in PBEsol. Its other charges were started only there, and on another site its levels may differ.", "Aligned by the mean electrostatic potential, HSE06's valence-band top lies 0.35 eV below r²SCAN+rVV10's, and its conduction-band bottom 0.16 eV above r²SCAN+rVV10's, whose gap is 1.77 eV with the supercell's settings. Unless it is said below, a deep level stays put while those edges move, so its depth changes by that edge's shift.", "The level (+2/0) takes more than one electron at once (negative U), and there the charge +1 lies 0.19 eV higher.", "At a charge of +2, one Si atom nearby moves 1.3 Å away from the site, and then has 4 Se at 2.22 to 2.48 Å. At a charge of 0, its nearest Si (at first 2.29 Å away) moves about 0.35 Å inwards.", "At a charge of +2 the defect can capture an electron from the conduction-band bottom, which frees 1.28 eV. The atoms then move, by 7.5 amu^½ Å in mass-weighted distance, and give 0.93 eV to phonons, so the emission peaks at 0.36 eV. Of that relaxation, 0.08 eV is the correction for the cell's size, mostly for the ions' polarisation beyond it. The motion and its forces are only those within the cell. By the forces that set off that motion, the phonons' mean energy is 8 meV, and so the Huang–Rhys factor is 122. That makes the band 0.20 eV wide at half its height in the cold, and 0.52 eV at 300 K. The two states' parabolas cross 0.03 eV up, which is the classical barrier to capture without light. Any error in HSE06's gap passes into these energies. This capture is at the level (+2/+1), 0.99 eV above the valence-band top and 1.28 eV below the conduction-band bottom. That isn't among the levels above, since the state at a charge of +1 misses being stable by 0.19 eV where it comes nearest. In that state, with one unpaired electron and 50% of the atoms' spin on one Si and one Se, its nearest Si (at first 2.29 Å away) moves about 0.05 Å outwards. Stiff modes rule the phonons' mean energy, so the Huang–Rhys factor is a lower bound. By these energies so much of what the capture frees goes to phonons that it would hardly give light, so its peak and width are only for information. In our tests in GaN, this method's emission peaks were 0.15 to 0.9 eV too low.", "Much of the conduction-band bottom lies on La, whose 4f levels r²SCAN+rVV10 misplaces, so the defect's levels are less sure than usual. No run was made at a negative charge, since the search stops where PBEsol shows no level of the defect's own for more electrons, so such a state isn't ruled out.", "With the Fermi level less than 0.02 eV above the valence-band top its energy is below zero, so it would form until it had pushed the Fermi level back."]}, "run_times": {"this_property": ["Our DFT code, r²SCAN single point (24 atoms, 36 k-points): 43 s on 4 vCPUs (AMD EPYC).", "Our DFT code, r²SCAN single point (24 atoms, 96 k-points): 17 s on 16 vCPUs (AMD EPYC).", "Our DFT code, r²SCAN single point with band energies, 2 runs (24 atoms, 36 k-points): 35 s (bands at 37 k-points) and 36 s (bands at 27 k-points) on 16 vCPUs (AMD EPYC).", "Our DFT code, HSE06 single point with band energies (24 atoms, 36 k-points, bands at 3 k-points): 6.8 min on 32 vCPUs (AMD EPYC).", "Our DFT code, r²SCAN single point with band energies (24 atoms, 45 k-points, bands at 4 k-points): 44 s on 4 vCPUs (AMD EPYC).", "Our DFT code, r²SCAN DFPT Γ-point phonons, permittivity and Born charges with their ground state (24 atoms, 45 k-points, further k-points of its own for the field's response): 3.4 min on 16 vCPUs (AMD EPYC).", "pydefect, finite-size charge corrections, 10 runs: 2 to 3 s each on 4 vCPUs, summing to 27 s.", "Its runs, timed or not, include those on the perfect crystal, and any on an element, but not those behind its hull of competing phases."]}}